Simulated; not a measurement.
{"formula": "SrAu2Al2", "space_group": "I4/mmm", "property": "electric field gradients and quadrupole couplings", "method": {"name": "r²SCAN", "program": "dft", "known_error": "In our tests on 74 crystals, 83 quadrupole couplings of various elements lay typically 10% from the measured ones, and within 25% four times in five, though small ones can be far off."}, "notes": ["The gradients are for atoms at rest. Vzz is the tensor's principal value of largest size. A coupling is the size of eQVzz/h, for the isotope's tabulated quadrupole moment Q (Stone, IAEA, INDC(NDS)-0833, 2021). The gradients are calculated with harder PAW data than usual, which can change the gradients at elements other than Au by about a tenth.", "Spin–orbit coupling is left out, which can move the gradients at and beside Au. In our tests it moved some heavy elements' by next to nothing, and Bi's in Bi₂Se₃ by over half."], "caution": "Some of these results are doubtful; see the notes after them.", "structure": {"cell": {"a": 4.591, "c": 10.326}, "sites": [["Sr", "2a", 0, 0, 0], ["Au", "4d", 0, 0.5, 0.25], ["Al", "4e", 0, 0, 0.3677]], "relaxed_in": "r²SCAN", "starting_structure": "a calculated one from the Open Quantum Materials Database"}, "values": {"sites": {"Sr": {"Vzz_1e21_V_per_m2": -1.64, "asymmetry": 0.0, "isotope": "87Sr", "quadrupole_coupling_size_MHz": 12.1, "highest_NQR_line_MHz": 2.01}, "Al": {"Vzz_1e21_V_per_m2": 0.27, "asymmetry": 0.0, "isotope": "27Al", "quadrupole_coupling_size_MHz": 0.958, "highest_NQR_line_MHz": 0.288}}}, "ground_state": {"method": "r²SCAN", "program": "dft", "energy_above_hull_meV_per_atom": 88, "magnetic_order": "none"}, "notes_on_the_results": {"notes": ["At Au, a coarser mesh of k-points changes the gradient by 13%.", "By Löwdin's projections, Au's d orbitals hold 9.61 electrons, and dxy + dx²−y² − (dxz + dyz)/2 − dz² is −0.01, with z along the axis of Vzz. These counts move charge from anions to cations, so they compare only between sites with like neighbours, and to about 0.03 electron. A positive imbalance makes Vzz more positive, but uneven p orbitals, which aren't counted, often outweigh it.", "At Sr and Al, a coarser mesh of k-points may change the gradient by up to a quarter, or by 0.04 × 10²¹ V/m² where it is small.", "The remaining notes are on the crystal's structure and ground state.", "The crystal lies 88 meV per atom above another structure of this formula, one from OQMD in space group I4/mmm too but with its atoms arranged differently.", "Another structure of this formula, one from the Materials Project in space group P4/nmm, lies 80 meV per atom below the crystal."]}, "run_times": {"this_property": ["r²SCAN single point with electric field gradients, 2 runs (5 atoms, 800 eV cutoff): 25 s (2,025 k-points) and 37 s (3,888 k-points) on 4 vCPUs (AMD EPYC).", "r²SCAN single point (5 atoms, 864 k-points): 11 s on 4 vCPUs (AMD EPYC).", "Together these used 4.9 vCPU-minutes."]}}